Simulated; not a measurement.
{"title": "Diffusion of Rh through TiSi₂, by Si vacancies", "series": ["Guests in TiSi₂, on the Si site", "Rh in silicides, on a non-metal's site"], "method": "Plane-wave PAW DFT in our DFT code, in a neutral periodic cell of the ideal crystal, of fixed size, at 0 K, with no zero-point energy or spin–orbit coupling. The learned potential PET-OMat-S 1.0 proposed starting structures, and gives none of the values. r²SCAN relaxed them with quicker settings: a 2×2×2 k-mesh, a smearing of 0.2 eV, coarser grids, larger cores for a host's late metals, and plane waves that fade out around 390 eV. r²SCAN's energies are single points at those structures, on a 6×6×5 mesh (interpolated from a coarser one) with that cutoff at 450 eV and a search for lower electronic and magnetic states, and are extrapolated from a smearing of 0.1 eV to none. PBEsol, RPBE and optB86b-vdW gave single points on the coarse mesh, with spin only where r²SCAN has moments and with those structures stretched to each one's own lattice, and take r²SCAN's correction for the mesh.", "search": "The potential found 30 forms and tried 84 paths between them. r²SCAN then made 18 relaxations, screened the saddles that could matter by single points, and made 11 climbing-image elastic bands, from bent starts. No saddle's vibrations were calculated. The search allows one vacancy, within 5.5 Å of the guest, and at most one host atom on a wrong site, so it leaves out clusters of vacancies. This is diffusion through the perfect lattice, while in a real film grain boundaries are often much faster.", "definitions": "The migration barrier is the highest saddle of the lowest path found on which the guest can travel without end, over the defect's lowest form. The pair has to travel as a whole, so the vacancy must also get round the guest, or leave it and come back. A binding energy is positive where the two attract. The activation energies are the highest saddle over the lone guest on its site, with and without the cost of making the vacancy, and hold at low temperature while few guests are paired. But where a vacancy costs less than the binding energy, most guests on these sites are paired in equilibrium, so the one with equilibrium vacancies counts from the pair, and equals the migration barrier. Clusters aren't allowed for. A guest that prefers another sort of site has to pay that difference too. A removed host atom goes to a reservoir at either of two limits. Each is where the host meets that pure element (hexagonal close-packed Ti; diamond-cubic Si) or, if that comes first, where the other element's vacancies cost nothing. Each method has its own limits, which are named as in r²SCAN. These are outer bounds, which ignore antisites, the host's other compounds and any that the guest would form. A relaxation volume is by how much the defect would swell the crystal at a fixed shape (which the bulk modulus also assumes), and directions are on the conventional cell's three axes.", "known_errors": "Against measurements, the main method's activation energies with equilibrium vacancies, taken at a pure element's chemical potential or midway between the two and not at these records' narrower limits, were 51% off on average (2.25 eV, and at worst 101% too high, for Mo in MoSi₂) for 10 cases in TiC, ZrC, NbC, NiAl, MoSi₂, TiSi₂, CoSi₂ and TiN, and 9 were too high. That misses our mark for the values. The other functionals erred alike. The cell's size and the search's limits explain a part. The rest, which wasn't tested, is probably that real samples are off stoichiometry, and diffuse by clusters of defects or along boundaries. So diffusion in a real film may be many decades faster. The barrier wasn't checked apart from the other terms. In tests, a final mesh 1.6 times as dense moved 9 barriers by 0.01 eV on average (0.4% of their size, and 0.03 eV at most), and 21 vacancies' formation energies by 0.03 eV on average (1.4% of their size, and 0.13 eV at most). Cells of twice the size moved 14 barriers by 0.09 eV on average (3.0% of their size, and 0.39 eV at most), and 12 vacancies' formation energies by 0.07 eV on average (2.3% of their size, and 0.29 eV at most). VASP in our DFT code's place moved 7 barriers by 0.01 eV on average (0.3% of their size, and 0.02 eV at most), and 4 vacancies' formation energies by 0.01 eV on average (0.3% of their size, and 0.02 eV at most). The search can miss a lower path or form. Of 53 routes that a test searched again, twice as hard and with other potentials, 4 ended with a saddle or a resting form over 0.1 eV lower, and 2 with one that much higher, by up to 23% of the barrier. Binding energies are less sure in proportion. The denser mesh moved 7 of them by 0.03 eV on average (9% of their size, and 0.06 eV at most), and the larger cells moved 10 by 0.04 eV (10%, and 0.14 eV at most).", "doubts": ["Some of these results are doubtful; see the notes after them."], "host": {"name": "TiSi₂", "structure": "the C54 phase", "space_group": "Fddd (70)", "r²SCAN lattice constants, Å": [4.779, 8.227, 8.523], "r²SCAN bulk modulus, GPa": 151, "supercell": "96 sites, at least 11.85 Å from their images", "formation energy, eV per atom": {"r²SCAN": -0.53, "PBEsol": -0.67, "RPBE": -0.52, "optB86b-vdW": -0.55}, "r²SCAN mean Bader charges, e": {"Ti": 1.25, "Si": -0.62}, "r²SCAN chemical potentials, in eV from the pure elements'": {"Ti-rich": {"Ti": 0.0, "Si": -0.79}, "Si-rich": {"Ti": -1.59, "Si": 0.0}}}, "values": {"migration barrier, eV": {"r²SCAN": 1.45, "PBEsol": 1.52, "RPBE": 1.34, "optB86b-vdW": 1.35}, "vacancy's formation energy, eV": {"against pure Si": {"r²SCAN": 2.46, "PBEsol": 2.91, "RPBE": 2.34, "optB86b-vdW": 2.54}, "Ti-rich": {"r²SCAN": 1.67, "PBEsol": 1.91, "RPBE": 1.56, "optB86b-vdW": 1.72}, "Si-rich": {"r²SCAN": 2.46, "PBEsol": 2.91, "RPBE": 2.34, "optB86b-vdW": 2.54}}, "activation energy with equilibrium vacancies, eV": {"Ti-rich": {"r²SCAN": 1.83, "PBEsol": 2.14, "RPBE": 1.77, "optB86b-vdW": 1.9}, "Si-rich": {"r²SCAN": 2.62, "PBEsol": 3.14, "RPBE": 2.55, "optB86b-vdW": 2.73}}, "binding energy of the lowest pair, eV": {"r²SCAN": 1.3, "PBEsol": 1.29, "RPBE": 1.13, "optB86b-vdW": 1.16}, "activation energy at a fixed concentration of vacancies, eV": {"r²SCAN": 0.16, "PBEsol": 0.23, "RPBE": 0.21, "optB86b-vdW": 0.18}, "r²SCAN binding energy of a pair 5.48 Å apart, partly with the quicker settings, eV": 0.05, "the path's highest hop that moves the guest": {"in which": "an atom of Si moves 2.6 Å and the guest moves 1.08 Å", "its top over the lowest pair, eV": {"r²SCAN": 1.45, "PBEsol": 1.58, "RPBE": 1.35, "optB86b-vdW": 1.41}}, "directions": "That barrier is for travel in all three dimensions.", "agreement": "r²SCAN, PBEsol, RPBE and optB86b-vdW put the migration barrier from 1.34 to 1.52 eV, a spread of 12% of r²SCAN's value."}, "rates": {"about": "Each is log₁₀ of a rate in s⁻¹, as ν exp(−E/kT) with that functional's energy. ν is 3.9 THz, the frequency in a sine-shaped well of the limiting hop's r²SCAN height, length and mass. That leaves out the entropy and the number of equivalent hops, which can add two or more decades, and an error of 0.1 eV is 0.75 decades at 400 °C.", "one pair's passages over the highest saddle": {"100 °C": {"r²SCAN": -7.0, "PBEsol": -8.0, "RPBE": -5.5, "optB86b-vdW": -5.6}, "400 °C": {"r²SCAN": 1.7, "PBEsol": 1.2, "RPBE": 2.6, "optB86b-vdW": 2.5}, "800 °C": {"r²SCAN": 5.8, "PBEsol": 5.4, "RPBE": 6.3, "optB86b-vdW": 6.3}}}, "the lowest form, in r²SCAN": {"form": "The guest is on a site of Ti, 0.29 Å from its centre. Empty or shared sites: Si (2.8 Å from the guest), Si (3.0 Å from the guest). An atom of Ti (2.6 Å from the guest) lies off the sites, 2.59 Å from an atom of Ti.", "guest's nearest atoms' distances, Å": {"Si": [2.42, 2.48, 2.5, 2.58, 2.64, 2.7, 2.87, 2.99], "Ti": [2.64, 3.0]}, "guest's Bader charge, e": -1.07, "guest's Bader volume, Å³": 18.9, "guest's moment, μB": 0.0, "relaxation volume, Å³": -2.0, "atoms around the guest (x y z from it, Å)": "Si -1.02 0.88 -2.01; Si 1.45 -0.60 -1.92; Si -0.95 -0.62 2.22; Si -2.24 -1.29 0.11; Si -2.22 1.43 0.17; Ti 2.24 1.20 0.72; Si 0.19 -2.69 0.13; Si 0.23 2.86 0.16; Si 2.67 -1.34 0.15; Ti -0.99 -1.98 -2.02; Ti 1.40 2.17 -1.99; Ti -0.98 2.16 2.29; Ti 1.41 -1.95 2.26"}, "the highest saddle, in r²SCAN": {"on a hop in which": "an atom of Si moves 2.6 Å and the guest moves 1.08 Å", "guest's nearest atoms' distances, Å": {"Si": [2.34, 2.46, 2.5, 2.58], "Ti": [2.53, 2.63, 2.89, 2.92]}, "guest's Bader charge, e": -1.15, "guest's Bader volume, Å³": 19.9, "guest's moment, μB": 0.0, "relaxation volume, Å³": 4.4, "atoms around the guest (x y z from it, Å)": "Si 0.95 1.87 1.03; Si 1.24 -0.38 -2.09; Si -1.19 -0.36 2.16; Ti -2.50 0.41 0.05; Si -1.15 1.07 -2.05; Ti 2.61 0.33 0.00; Ti -1.16 -1.65 -2.07; Ti 1.20 -1.60 2.14; Si -2.33 -2.32 0.08; Ti 1.19 2.35 -1.99; Si 2.40 -2.35 0.03; Ti -1.21 2.43 2.20"}, "path": {"about": "Energies here are r²SCAN's with the quicker settings, over form A, which is the lowest with the final ones. These hops can be repeated without end, and each round advances the guest by 2.44 Å along [1 0 -1] on average.", "forms": {"A": {"energy, eV": 0.0, "form": "The guest is on a site of Ti, 0.29 Å from its centre. Empty or shared sites: Si (2.8 Å from the guest), Si (3.0 Å from the guest). An atom of Ti (2.6 Å from the guest) lies off the sites, 2.59 Å from an atom of Ti."}, "B": {"energy, eV": 0.5, "form": "The guest lies off the sites, 1.32 Å from the nearest. Empty sites: Si (1.3 Å from the guest), Si (1.4 Å from the guest)."}, "C": {"energy, eV": 0.85, "form": "The guest is on a site of Si, 0.29 Å from its centre. Empty site: Si (2.9 Å from the guest)."}, "D": {"energy, eV": 0.73, "form": "The guest is on a site of Si, 0.46 Å from its centre. Empty site: Si (2.1 Å from the guest)."}, "E": {"energy, eV": 0.63, "form": "The guest lies off the sites, 1.25 Å from the nearest. Empty sites: Si (1.3 Å from the guest), Si (1.3 Å from the guest)."}}, "hops": [{"from": "B", "to": "C", "in which": "an atom of Si moves 2.6 Å and the guest moves 1.08 Å", "top, eV": 1.48}, {"from": "C", "to": "D", "in which": "an atom of Si moves 2.75 Å", "top, eV": 1.36}, {"from": "D", "to": "E", "in which": "the guest moves 0.84 Å", "top, eV": 0.74}, {"from": "E", "to": "D", "in which": "the guest moves 0.84 Å", "top, eV": 0.74}, {"from": "D", "to": "C", "in which": "an atom of Si moves 2.75 Å", "top, eV": 1.36}, {"from": "C", "to": "B", "in which": "an atom of Si moves 2.6 Å and the guest moves 1.08 Å", "top, eV": 1.48}]}, "notes_on_the_results": {"doubts": ["The host's atoms are arranged otherwise in the lowest pair than round the lone vacancy. The other methods take r²SCAN's choice for each, which may itself make their binding energies differ."]}, "run_times": ["r²SCAN relaxation of the perfect supercell, in our DFT code (96 atoms): 31 s on 16 vCPUs (AMD EPYC).", "r²SCAN single points at the full cutoff, on the fine mesh with a search for lower electronic states, and on the coarse mesh, in our DFT code, 8 runs (95 to 96 atoms): 315 to 932 s each on 16 vCPUs (AMD EPYC, Intel Xeon).", "single points in PBEsol, RPBE, optB86b-vdW, in our DFT code, 4 runs (95 to 96 atoms): 58 to 1,670 s each on 8 vCPUs (AMD EPYC, Intel Xeon).", "relaxations of a reference crystal or molecule in each functional, in our DFT code, 8 runs (1 to 8 atoms): 6 to 98 s each on 8 vCPUs (AMD EPYC).", "a search for forms and paths with the learned potential PET-OMat-S 1.0, which only proposes structures (95 atoms): 313 s on 8 vCPUs (AMD EPYC).", "a stretch of the search for the lowest path, which is many r²SCAN relaxations and elastic bands, in our DFT code, 3 runs (95 atoms): 2,187 to 2,959 s each on 16 vCPUs (AMD EPYC, Intel Xeon).", "a search for single sites' forms with the learned potential PET-OMat-S 1.0, which only proposes structures, 2 runs (95 to 96 atoms): 39 to 204 s each on 4 vCPUs (AMD EPYC).", "r²SCAN relaxations of one site, in our DFT code, 2 runs (95 to 96 atoms): 146 to 213 s each on 8 vCPUs (AMD EPYC, Intel Xeon)."]}